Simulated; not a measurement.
{"material": "amorphous Si₈₀La₂₀ oxynitride with 53% N", "family": "silicate glasses and oxynitrides", "design": {"base": "Si", "second": "La", "second_percent": 20, "third": null, "third_percent": 0, "fourth": null, "fourth_percent": 0, "nitrogen": 53}, "nominal_atomic_percent": {"La": 7.99, "N": 31.82, "O": 28.21, "Si": 31.97}, "method": "One cell of this glass, which learned potentials quenched from the melt and DFT then relaxed. One cell's values scatter about the glass's. Springs kept the hot anions from pairing. So fast a quench leaves more disorder than a real glass has, and the composition may really crystallise or unmix. VASP then calculated the cells in r²SCAN+rVV10 at one k-point, without spin. A cell counts as relaxed if no force is over 0.15 eV/Å. A learned potential proposes how the ions follow a strain or a field, and directions in which it slides are pinned. That can leave one cell's modulus a fifth too high. The moduli are Voigt's averages, an upper bound. Neighbours are counted within 1.32 times the cation's usual distance to its three nearest anions, and their means are over the cations. The mean bond length averages each kind of bond's median. The formation energy is from the elements' crystals and molecules, whose runs had their own cutoff and k-meshes, with no correction. The electrons' responses are plain r²SCAN's. The spectrum is of independent electrons on a finer mesh, with the empty bands raised by HSE06's shift. Tauc's line is fitted where α is 30,000 to 200,000 per cm, and no gap is given where it ends well below the cells' lowest transitions. The index is at 633 nm, from ε∞ in a finite field, with that spectrum's dispersion.", "check_against_measurements": {"summary": "Against measurements on dense films and bulk glasses of oxides and oxynitrides, this method's mean error, and its root-mean-square error in a change, were: density 1% low and 5% (45 cases); Young's modulus 18% low and 21% (29 cases); index 1% high and 3% (34 cases); dielectric constant κ 3% low and 37% (76 cases); Tauc gap 13% low and 23% (31 cases, and 1 with no value). Over amorphous materials of all sorts, they were 1% high and 2% for 50 bond lengths, and 1% high and 13% for 53 coordination numbers. No formation energy or thermal conductivity was compared.", "properties": {"density": {"bar": "met", "least_change_taken_as_resolved": "12%"}, "Young's modulus": {"bar": "missed, with an error in a change of 21% (23% among films), against a bar of 11% and 64% for predicting no change", "least_change_taken_as_resolved": "26%"}, "refractive index": {"bar": "missed, with an error in a change of 4.1% among films, against a bar of 3.5% and 19% for predicting no change", "least_change_taken_as_resolved": "7%"}, "dielectric constant κ": {"bar": "missed, with an error in a change of 37% (45% among films), against a bar of 15% and 90% for predicting no change", "least_change_taken_as_resolved": "45%"}, "Tauc gap": {"bar": "missed, with an error in a change of 23%, against a bar of 9% and 39% for predicting no change", "least_change_taken_as_resolved": "26%"}, "mean bond length": {"bar": "missed, with an error in a change of 2.7% among films, against a bar of 2% and 22% for predicting no change", "least_change_taken_as_resolved": "4%"}, "mean coordination number": {"bar": "missed, with an error in a change of 13% (15% among films), against a bar of 10% and 69% for predicting no change", "least_change_taken_as_resolved": "17%"}}}, "atoms_in_the_cell": {"La": 8, "N": 32, "O": 28, "Si": 32}, "density_g_per_cm3": 3.736, "youngs_modulus_gpa": 151.517, "mean_coordination": 4.65, "mean_bond_length_angstrom": 1.957, "formation_energy_ev_per_atom": -2.076, "static_dielectric_constant": 9.985, "refractive_index": 1.913, "tauc_gap_ev": 4.692, "bulk_modulus_gpa": 107.046, "shear_modulus_gpa": 59.931, "electronic_dielectric_constant": 3.567, "hse06_gap_between_levels_at_gamma_ev": 4.072, "failures": [], "structure_from_the_learned_potential": {"cubic_cell_side_angstrom": 10.886, "positions_angstrom": {"La": [[5.886, 5.343, 5.631], [4.651, 8.709, 4.232], [8.34, 10.382, 2.035], [3.727, 0.842, 1.432], [6.821, 7.491, 8.745], [3.354, 9.468, 9.009], [8.559, 2.722, 10.449], [10.214, 8.893, 8.645]], "N": [[9.206, 9.387, 4.546], [2.596, 2.979, 2.715], [0.37, 8.204, 2.831], [6.929, 7.485, 4.546], [1.704, 2.891, 9.027], [6.445, 6.024, 2.176], [10.751, 6.525, 0.427], [8.036, 1.672, 3.339], [2.707, 9.621, 2.571], [5.506, 5.861, 7.914], [1.22, 10.064, 5.014], [8.459, 4.864, 0.559], [4.174, 9.617, 0.415], [1.407, 5.635, 8.998], [6.361, 8.855, 2.276], [1.514, 1.049, 6.949], [1.957, 7.773, 0.339], [10.433, 3.31, 7.385], [10.433, 9.372, 0.367], [6.372, 9.888, 5.593], [5.657, 5.153, 10.765], [10.856, 0.024, 3.038], [5.672, 9.851, 8.306], [3.211, 0.905, 9.335], [8.379, 8.036, 6.818], [10.024, 1.319, 5.372], [4.736, 3.242, 8.627], [9.77, 1.106, 0.75], [0.514, 0.104, 9.306], [3.946, 4.086, 5.055], [10.652, 2.847, 2.92], [1.333, 3.066, 5.182]], "O": [[9.037, 3.718, 4.992], [5.613, 7.556, 0.039], [1.273, 0.898, 0.998], [3.889, 6.658, 4.856], [8.526, 5.342, 6.799], [5.152, 2.321, 3.419], [7.495, 2.895, 6.892], [8.905, 6.873, 9.507], [3.266, 1.151, 4.639], [3.584, 2.961, 0.205], [1.901, 4.85, 0.636], [1.806, 8.113, 7.933], [6.74, 3.243, 1.515], [2.057, 5.78, 6.379], [4.053, 7.39, 1.96], [3.757, 10.275, 6.399], [6.814, 1.326, 9.236], [10.683, 6.778, 7.237], [6.177, 0.747, 1.696], [6.872, 9.86, 10.703], [1.675, 5.21, 3.774], [8.735, 7.622, 2.521], [4.145, 5.016, 1.883], [9.839, 6.711, 4.803], [7.008, 3.777, 9.01], [10.182, 4.399, 9.736], [8.412, 10.208, 8.742], [5.57, 1.342, 6.974]], "Si": [[1.629, 1.178, 8.663], [0.025, 1.413, 2.016], [3.143, 8.564, 1.305], [3.691, 2.711, 4.149], [0.301, 8.045, 1.057], [9.32, 6.717, 6.359], [2.431, 0.249, 5.749], [2.829, 5.387, 4.978], [0.068, 0.063, 0.023], [1.212, 9.663, 3.292], [5.455, 10.627, 6.78], [8.884, 3.739, 6.628], [1.198, 3.599, 3.656], [9.338, 2.389, 4.097], [5.743, 9.046, 0.717], [5.032, 6.257, 1.151], [6.564, 2.028, 2.621], [6.929, 10.57, 9.191], [0.546, 4.077, 8.695], [6.909, 4.812, 1.059], [1.41, 6.603, 7.575], [7.662, 8.801, 5.461], [9.822, 7.913, 3.721], [3.408, 2.602, 9.448], [6.26, 2.433, 8.054], [1.413, 6.15, 10.686], [7.116, 7.416, 2.86], [9.474, 5.756, 10.525], [10.415, 10.693, 4.717], [3.05, 4.003, 1.387], [5.591, 4.678, 9.122], [0.423, 2.222, 6.223]]}}, "structure_relaxed_by_dft": {"cubic_cell_side_angstrom": 10.89, "positions_angstrom": {"La": [[5.897, 5.317, 5.629], [4.648, 8.704, 4.222], [8.361, 10.358, 2.03], [3.734, 0.849, 1.45], [6.818, 7.481, 8.751], [3.349, 9.481, 9.022], [8.609, 2.701, 10.373], [10.201, 8.904, 8.642]], "N": [[9.203, 9.39, 4.545], [2.6, 2.982, 2.721], [0.367, 8.217, 2.833], [6.928, 7.474, 4.552], [1.699, 2.9, 9.04], [6.463, 6.019, 2.158], [10.758, 6.523, 0.441], [8.047, 1.653, 3.34], [2.71, 9.633, 2.573], [5.526, 5.852, 7.898], [1.219, 10.078, 5.017], [8.47, 4.816, 0.536], [4.178, 9.63, 0.425], [1.438, 5.653, 9.007], [6.382, 8.844, 2.266], [1.522, 1.061, 6.95], [1.959, 7.786, 0.339], [10.442, 3.319, 7.386], [10.437, 9.381, 0.369], [6.363, 9.878, 5.591], [5.666, 5.16, 10.763], [10.854, 0.035, 3.045], [5.671, 9.851, 8.311], [3.2, 0.91, 9.344], [8.391, 8.041, 6.829], [10.032, 1.332, 5.377], [4.735, 3.241, 8.638], [9.766, 1.111, 0.749], [0.499, 0.116, 9.305], [3.947, 4.087, 5.055], [10.652, 2.854, 2.93], [1.334, 3.096, 5.192]], "O": [[9.01, 3.722, 4.992], [5.59, 7.565, 0.026], [1.27, 0.906, 0.999], [3.896, 6.656, 4.861], [8.527, 5.34, 6.805], [5.165, 2.316, 3.424], [7.507, 2.877, 6.907], [8.9, 6.904, 9.546], [3.264, 1.154, 4.639], [3.589, 2.966, 0.209], [1.89, 4.842, 0.636], [1.801, 8.138, 7.926], [6.74, 3.222, 1.512], [2.052, 5.792, 6.38], [4.058, 7.394, 1.968], [3.762, 10.279, 6.394], [6.8, 1.326, 9.252], [10.686, 6.766, 7.264], [6.166, 0.719, 1.709], [6.884, 9.861, 10.704], [1.677, 5.222, 3.771], [8.742, 7.607, 2.53], [4.147, 5.022, 1.871], [9.848, 6.716, 4.819], [7.011, 3.776, 9.009], [10.194, 4.444, 9.712], [8.416, 10.248, 8.728], [5.57, 1.34, 6.977]], "Si": [[1.621, 1.185, 8.666], [0.011, 1.422, 2.018], [3.146, 8.57, 1.31], [3.702, 2.71, 4.148], [0.295, 8.051, 1.061], [9.326, 6.718, 6.375], [2.431, 0.247, 5.754], [2.828, 5.385, 4.984], [0.063, 0.069, 0.022], [1.212, 9.675, 3.295], [5.456, 10.625, 6.779], [8.885, 3.735, 6.633], [1.189, 3.609, 3.658], [9.335, 2.392, 4.101], [5.748, 9.055, 0.718], [5.041, 6.261, 1.15], [6.577, 2.009, 2.615], [6.928, 10.574, 9.193], [0.56, 4.097, 8.691], [6.921, 4.789, 1.05], [1.415, 6.614, 7.585], [7.661, 8.795, 5.465], [9.832, 7.915, 3.727], [3.404, 2.606, 9.458], [6.252, 2.431, 8.062], [1.415, 6.155, 10.699], [7.12, 7.406, 2.863], [9.476, 5.764, 10.544], [10.413, 10.703, 4.727], [3.046, 4.005, 1.392], [5.595, 4.68, 9.124], [0.429, 2.233, 6.223]]}}, "run_times": ["melt and quench on the learned potential PET-MAD-S 1.6 (with VASP's single points, to correct its pressure), 6 runs (100 to 103 atoms): 5,993 to 6,325 s each on 4 vCPUs (AMD EPYC).", "r²SCAN+rVV10 relaxation in VASP, 6 runs (100 to 103 atoms): 364 to 2,814 s each on 16 vCPUs (AMD EPYC).", "r²SCAN response to a field in VASP, 4 runs (100 to 103 atoms): 967 to 2,164 s each on 16 vCPUs (AMD EPYC, Intel Xeon).", "r²SCAN+rVV10 force constants in VASP, 4 runs (100 to 103 atoms): 738 to 832 s each on 16 vCPUs (AMD EPYC).", "r²SCAN+rVV10 elastic constants in VASP, 6 runs (100 to 103 atoms): 873 to 1,405 s each on 16 vCPUs (AMD EPYC).", "HSE06 levels in VASP, 4 runs (100 to 103 atoms): 152 to 293 s each on 16 vCPUs (AMD EPYC).", "r²SCAN optical spectrum in VASP, 4 runs (100 to 103 atoms): 638 to 772 s each on 16 vCPUs (AMD EPYC)."]}